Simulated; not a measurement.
{"formula": "Pt5In2S6", "space_group": "P2_1/c", "property": "spin–orbit splittings at the band edges", "method": {"name": "r²SCAN with spin–orbit coupling", "program": "dft", "known_error": "In our tests on 11 semiconductors with no atom heavier than tellurium, r²SCAN's split-off energies were typically 5% under the measured ones (in Carrier and Wei, arXiv:cond-mat/0403409), while its gaps are usually too narrow, and its spin splittings have had only one test against measurement (Sakano et al., arXiv:1205.3005)."}, "notes": ["The bands, and so the gap, were made self-consistent with spin–orbit coupling, with no atom moved.", "The crystal has an inversion, which with time reversal keeps every level twofold, so no band's spins are split.", "Coordinates of k are in the reciprocal axes of the conventional cell."], "caution": "The crystal's structure or ground state is in some doubt; see the notes after the results.", "structure": {"cell": {"a": 6.904, "b": 6.987, "c": 12.383, "beta": 115.91}, "sites": [["Pt", "2a", 0, 0, 0], ["Pt", "4e", -0.0012, 0.0852, 0.2676], ["Pt", "4e", 0.5005, 0.1759, 0.7416], ["In", "4e", 0.3211, 0.6791, 0.9402], ["S", "4e", 0.1642, 0.1466, 0.8881], ["S", "4e", 0.2552, 0.0766, 0.1896], ["S", "4e", 0.2556, 0.5733, 0.1578]], "relaxed_in": "r²SCAN", "starting_structure": "a guess, made by putting other elements into another crystal's structure, and relaxing or resizing it with learned potentials"}, "values": {"r²SCAN_gap_without_the_coupling_eV": 0.3, "r²SCAN_gap_with_the_coupling_eV": 0.27, "valence_top_at": "zone-boundary point k = (0.5, 0, 0)", "conduction_bottom_at": "near k = (0.41, 0, −0.64)", "valence_spin_splitting_meV": 0, "valence_spin_splitting_coefficient_α_eV_Å": 0, "conduction_spin_splitting_meV": 0, "conduction_spin_splitting_coefficient_α_eV_Å": 0}, "ground_state": {"method": "r²SCAN", "program": "dft", "energy_above_hull_meV_per_atom": 93, "magnetic_order": "none"}, "notes_on_the_results": {"notes": ["Without the coupling, neither edge is a threefold level that lies clear of the other bands, so no split-off energy is given.", "The remaining notes are on the crystal's structure and ground state.", "In r²SCAN, a gap as narrow as this crystal's is often half the real one, or less."]}, "run_times": {"this_property": ["r²SCAN+SOC single point with band energies (26 atoms, 36 k-points, with a search for the band edges over many further k-points): 52 s on 16 vCPUs (Intel Xeon)."]}}